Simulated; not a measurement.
{"formula": "YAgS2", "space_group": "P3m1", "property": "Seebeck coefficient against doping and temperature", "of": {"carriers": "electrons"}, "method": {"name": "Boltzmann equation at a constant relaxation time, on r²SCAN's bands with spin–orbit coupling", "program": "The DFT code and BoltzTraP2 26.3.1", "known_error": "In our only tests with gaps over 1 eV in r²SCAN, on three oxides and TiCoSb, whose gaps reach 2.2 eV, it fell short of all 14 measured coefficients, typically by a third."}, "notes": ["BoltzTraP2 interpolated the bands from 506 k-points that symmetry leaves distinct, and misses further points near the edges by about 1 meV.", "Each mass is that of one parabolic band with as many electrons and the same conductivity or Seebeck coefficient.", "The values without an axis are for grains of all orientations side by side.", "While one sign of carrier conducts, the coefficient depends on how the relaxation time changes with energy, and not on its length. The second set of values has scattering in proportion to the density of states, which in doped crystals missed measurements by more, nearly always falling short, and sometimes had the wrong sign.", "Doping only moves the Fermi level in the static crystal's bands, which is crude at 10²¹ per cm³. Phonon drag and polarons are left out, and whether the crystal can be so doped or so heated isn't calculated.", "The remaining notes are on the crystal's structure and ground state.", "r²SCAN puts Cu's and Ag's filled d levels too high, so such a compound's gap is typically 0.6 to 1.1 eV too narrow, and can close."], "caution": "Some of these results are doubtful; see the notes after them.", "structure": {"cell": {"a": 4.033, "c": 6.634}, "sites": [["Ag", "1a", 0, 0, 0], ["Y", "1b", "1/3", "2/3", 0.4217], ["S", "1a", 0, 0, 0.6283], ["S", "1c", "2/3", "1/3", 0.1869]], "relaxed_in": "r²SCAN", "starting_structure": "a calculated one from the Open Quantum Materials Database"}, "values": {"net_doping_per_cm3": [1e+18, 1e+19, 1e+20, 1e+21], "seebeck_coefficient_microvolt_per_K": {"300 K": [-622, -424, -233, -87], "600 K": [-722, -524, -328, -152], "900 K": [-778, -579, -382, -195]}, "seebeck_coefficient_with_scattering_by_density_of_states_microvolt_per_K": {"300 K": [-564, -367, -180, -45], "600 K": [-659, -461, -267, -102], "900 K": [-718, -520, -324, -146]}, "seebeck_coefficient_by_axis_microvolt_per_K": {"a": {"300 K": [-625, -427, -236, -91], "600 K": [-728, -530, -334, -158], "900 K": [-783, -585, -388, -199]}, "c": {"300 K": [-606, -408, -216, -58], "600 K": [-685, -487, -291, -109], "900 K": [-732, -534, -337, -149]}}, "conductivity_over_relaxation_time_1e18_per_ohm_m_s": {"300 K": [0.029, 0.29, 2.8, 27], "600 K": [0.027, 0.27, 2.7, 26], "900 K": [0.026, 0.26, 2.5, 25]}, "conductivity_over_relaxation_time_by_axis_1e18_per_ohm_m_s": {"a": {"300 K": [0.036, 0.36, 3.6, 35], "600 K": [0.035, 0.35, 3.5, 34], "900 K": [0.034, 0.34, 3.4, 33]}, "c": {"300 K": [0.015, 0.15, 1.4, 10], "600 K": [0.011, 0.11, 1.1, 8.6], "900 K": [0.0088, 0.087, 0.86, 7.1]}}, "fermi_level_above_the_conduction_band_bottom_eV": {"300 K": [-0.12, -0.06, 0.01, 0.12], "600 K": [-0.3, -0.18, -0.06, 0.1], "900 K": [-0.5, -0.33, -0.14, 0.07]}, "conductivity_mass_in_electron_masses": {"300 K": [0.98, 0.98, 0.99, 1.1], "600 K": [1.0, 1.0, 1.0, 1.1], "900 K": [1.1, 1.1, 1.1, 1.1]}, "seebeck_mass_in_electron_masses": {"300 K": [2.7, 2.7, 2.7, 3.0], "600 K": [2.9, 2.9, 3.0, 3.1], "900 K": [3.0, 3.0, 3.0, 3.1]}, "highest_power_factor_over_relaxation_time_1e10_W_per_m_K2_s": {"300 K": 20, "600 K": 60, "900 K": 93}, "doping_at_that_power_factor_per_cm3": {"300 K": 6e+20, "600 K": 1e+21, "900 K": 1e+21}, "seebeck_coefficient_at_that_power_factor_microvolt_per_K": {"300 K": -112, "600 K": -152, "900 K": -195}, "gap_of_these_bands_eV": 2.49}, "ground_state": {"method": "r²SCAN", "program": "dft", "energy_above_hull_meV_per_atom": 8, "magnetic_order": "none"}, "notes_on_the_results": {"notes": ["The bands have a gap of 2.49 eV, against a gap of 2.51 eV without spin–orbit coupling.", "Within 0.3 eV of their bottom, the conduction bands have minima at L (3 valleys) and at Γ (one valley, 0.19 eV higher). Valleys with a barrier of under 15 meV between them count as one.", "The highest power factor is sought among the dopings of 10¹⁷ to 10²¹ per cm³ that give the coefficient the carriers' own sign, and leave the Fermi level within 0.5 eV of the gap. At 600 and 900 K it is still rising at one of those limits.", "The remaining notes are on the crystal's structure and ground state.", "The crystal lies 8 meV per atom above another structure of this formula, one built by analogy with a form of YCuS₂, in space group Pnma."]}, "run_times": {"this_property": ["r²SCAN+SOC single point with band energies (4 atoms, 144 k-points, bands at 54 k-points): 13 s on 4 vCPUs (AMD EPYC).", "r²SCAN+SOC single point with band energies, 2 runs (4 atoms, 144 k-points): 12 s (bands at 263 k-points) and 13 s (bands at 229 k-points) on 16 vCPUs (AMD EPYC).", "BoltzTraP2, band interpolation and Boltzmann transport (4 atoms, 14 bands, 506 irreducible k-points): 11 s on 4 vCPUs (AMD EPYC).", "BoltzTraP2, band interpolation and search for valleys (4 atoms, 14 bands, 506 irreducible k-points): 5 s on 4 vCPUs (AMD EPYC).", "Together these used 8.6 vCPU-minutes."]}}